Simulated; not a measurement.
{"formula": "ScRhIrGa", "space_group": "F-43m", "property": "plasma frequency and Fermi velocity", "method": {"name": "r²SCAN", "program": "The DFT code and BoltzTraP2 26.3.1", "known_error": "In our tests on 28 metals, its plasma frequencies missed the measured ones by 13% in the median and were mostly too high, most of all in the magnets Fe and FeSn, at 1.7 and 2.6 times the measured."}, "notes": ["BoltzTraP2 interpolated the bands from 120 irreducible k-points. The sums over the Fermi surface are at 300 K, without spin–orbit coupling. The plasma frequency is Drude's, unscreened. All electrons are taken to have one mean free path λ, which isn't calculated. Correlations that make electrons heavier are left out."], "values": {"plasma_frequency_eV": 2.8, "rms_fermi_velocity_1e5_m_per_s": 6.59, "resistivity_times_mean_free_path_1e-16_ohm_m2": 44.0}, "structure": {"cell": {"a": 6.201}, "sites": [["Sc", "4a", 0, 0, 0], ["Rh", "4c", 0.25, 0.25, 0.25], ["Ir", "4d", 0.75, 0.75, 0.75], ["Ga", "4b", 0.5, 0.5, 0.5]], "relaxed_in": "r²SCAN", "starting_structure": "a calculated one from the Open Quantum Materials Database"}, "ground_state": {"method": "r²SCAN", "program": "dft", "energy_above_hull_meV_per_atom": 0, "magnetic_order": "none"}, "notes_on_the_results": {"notes": ["On their own k-mesh, these sums have 0.10 states per eV and atom at the Fermi level."]}, "run_times": {"this_property": ["r²SCAN single point with band energies, 3 runs (4 atoms, 9×9×9 k-mesh): from 10 s (bands at 56 k-points) to 15 s (bands at 320 k-points) on 4 vCPUs (AMD EPYC), summing to 37 s.", "BoltzTraP2, band interpolation and Boltzmann transport, 2 runs (4 atoms, 5 bands): 11 s (56 irreducible k-points) and 11 s (120 irreducible k-points) on 4 vCPUs (AMD EPYC).", "Together these used 3.9 vCPU-minutes."]}}